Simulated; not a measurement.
{"formula": "Sr3Er2UAs6", "space_group": "C2/m", "property": "refractive index and optical absorption", "method": {"name": "r²SCAN+rVV10 by independent particles, moved to HSE06's gap, without excitons, local fields, phonons or spin–orbit coupling", "program": "our DFT code", "known_error": "We have no test with 4f electrons held in the core, and in our tests on 54 other crystals with direct gaps over 1.2 eV, it missed the refractive index measured below the gap by 3% on average."}, "notes": ["Coordinates of k are in the reciprocal axes of the conventional cell.", "The remaining notes are on the crystal's structure and ground state.", "Er is calculated as trivalent, with its 4f electrons held in the core, so their moment and levels are left out. Its PAW file is pslibrary's, regenerated with an added f projector that was set by agreement with VASP.", "With spin–orbit coupling a gap in r²SCAN+rVV10 is usually too narrow, so it needn't be nearer the real one than the gap without.", "The ground state's values with spin–orbit coupling are our DFT code's without it, plus the changes that VASP finds in r²SCAN, since our DFT code can't add it with our PAW files that hold 4f electrons in the core."], "caution": "Some of these results are doubtful; see the notes after them.", "structure": {"cell": {"a": 7.233, "b": 12.521, "c": 7.477, "beta": 108.79}, "sites": [["Sr", "2a", 0, 0, 0], ["Sr", "4g", 0, 0.33, 0], ["Er", "4h", 0, 0.1661, 0.5], ["U", "2d", 0, 0.5, 0.5], ["As", "4i", 0.2524, 0, 0.7167], ["As", "8j", 0.2325, 0.3394, 0.7167]], "relaxed_in": "r²SCAN+rVV10", "starting_structure": "a calculated one from the Alexandria database"}, "values": {"refractive_index_at_long_wavelengths": 3.37, "electronic_permittivity": 11.4, "refractive_index_at_589_nm": 4.65, "refractive_index_at_589_nm_by_polarisation": {"perpendicular to the ab plane": 4.35, "along a": 4.82, "along b": 4.76}, "birefringence_at_long_wavelengths": 0.284, "birefringence_at_589_nm": 0.464, "abbe_number": null, "onset_of_direct_absorption_at_1_per_μm_eV": 1.39, "onset_above_band_gap_eV": 0.06, "onset_of_direct_absorption_at_10_per_μm_eV": 1.76, "direct_absorption_at_589_nm_per_μm": 28, "efficiency_of_an_ideal_solar_cell_0.5_μm_thick_by_direct_absorption_percent": 31.2}, "ground_state": {"method": "r²SCAN+rVV10", "program": "our DFT code", "energy_above_hull_meV_per_atom": 36, "magnetic_order_without_4f_moments": "none"}, "notes_on_the_results": {"notes": ["Every transition is moved up by 0.64 eV, which makes the least direct gap 1.38 eV, as in HSE06. The band gap in HSE06 is 1.33 eV, and without phonons nothing is absorbed between the two.", "The transition across r²SCAN+rVV10's least direct gap, at a point near k = (0.45, 0.14, −0.37), is weak: its Kane energy 2|p|²/m is 0.03 eV, as a mean over polarisations. The first transition at that point whose mean Kane energy is 1 eV or more lies 1.45 eV higher.", "The polarisations' onsets lie close together: their spread, from where one reaches 1 per μm to where all do, is 0.06 eV.", "Up to 8 eV, the mean ε₂, smoothed by 0.1 eV, has peaks of 18 at 2.3 eV and 9.0 at 6.0 eV.", "Light of 589 nm lies above the direct gap, so the index there is the real part of a complex one, which we haven't tested and which can change fast with the wavelength. The mean index doesn't rise from 656 nm to 486, where it is 4.22 and 3.37, so it has no Abbe number.", "Sunlight (AM1.5G) offers 35.3 mA/cm² above the band gap of 1.33 eV, of which a film 500 nm thick on a mirror, with no reflection at its front, absorbs 32.9 by direct transitions. With only the radiative loss of a perfect absorber with that gap, a film's efficiency would be 31.2%.", "With an empty 5f shell, the real absorption can begin far under HSE06's gap. UO₃'s begins about 1 eV under it (Wei et al., Chem. Sci. 16, 6744, 2025), and uranyl salts absorb from 2.5 eV (Skrodzki et al., Sci. Rep. 8, 11629, 2018), though our HSE06 gives UO₂F₂ a gap of 5.0 eV. If p, d or f levels of uranium form a band edge, spin–orbit coupling mixes them, which can brighten a weak or forbidden transition, though not one that parity forbids. The 4f electrons of Er are held in the core, so every transition from or to them is missing, and the real crystal can absorb light below these onsets. r²SCAN+rVV10 misplaces the f levels of uranium, so the transitions from or to them are unreliable.", "Spin–orbit coupling, which is left out, narrows the least direct gap by an estimated 0.16 eV, and may move the onsets by as much.", "The onsets share the error of HSE06's gap. We have no test on a narrow gap among heavy atoms with 4f electrons in the core, and in our tests on 56 compounds of Tl, Pb or Bi, HSE06 without spin–orbit coupling missed the measured gap by 0.5 eV on average, and was usually too wide.", "The remaining notes are on the crystal's structure and ground state.", "The ground state's band edges weren't searched for again with spin–orbit coupling, so its gap with that may be too wide.", "At its size, the gap in r²SCAN+rVV10 is typically 20 to 40% too narrow, by our tests, and can be under half the real one."]}, "run_times": {"this_property": ["Our DFT code, HSE06 single point with band energies (12 atoms, 60 k-points, bands at 8 k-points): 6.9 min on 16 vCPUs (Intel Xeon).", "Our DFT code, r²SCAN+rVV10 single point with independent-particle optics (12 atoms, 96 k-points, 48-point k-mesh for the optics, 173 bands, k·p interpolation between the k-points): 3.9 min on 4 vCPUs (Intel Xeon).", "Our DFT code, r²SCAN+rVV10 single point with independent-particle optics (12 atoms, 96 k-points, 1 k-point for the optics, 56 empty bands): 14 s on 16 vCPUs (AMD EPYC).", "Together these used 2.2 vCPU-hours."]}}